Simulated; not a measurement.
{"formula": "Ti2Pt2Au", "space_group": "P4/mbm", "property": "Bader charges", "method": {"name": "r²SCAN, with Bader's analysis of the density", "program": "our DFT code", "known_error": "In our tests on over 100 crystals, our DFT code's and VASP's mean charges of an element differed by 0.01 e in the median, and by about 0.3 e at most, in perchlorates, where our DFT code's match a calculation with all the electrons."}, "notes": ["A Bader charge is not an oxidation state: in a salt it's usually smaller, and in an alloy it also counts how the atoms share the space.", "Our own script averages the atoms' charges, and gives any maximum of the density on a bond between two like atoms of a non-metal or metalloid to those atoms.", "Electrons between the atoms, as in an electride, count as an atom's unless the density has a maximum there.", "The values leave out spin–orbit coupling."], "structure": {"cell": {"a": 7.472, "c": 2.928}, "sites": [["Ti", "4g", 0.1663, 0.6663, 0], ["Pt", "4h", 0.368, 0.868, 0.5], ["Au", "2b", 0, 0, 0.5]], "relaxed_in": "r²SCAN", "starting_structure": "a calculated one from the Alexandria database"}, "values": {"mean_charges_e": {"Ti": 1.59, "Pt": -1.32, "Au": -0.53}, "mean_basin_volumes_Å3": {"Ti": 9.4, "Pt": 20.8, "Au": 21.2}}, "ground_state": {"method": "r²SCAN", "program": "our DFT code", "energy_above_hull_meV_per_atom": 53, "magnetic_order": "none"}, "run_times": {"this_property": ["Our DFT code, r²SCAN single point with Bader charges (10 atoms, 550 k-points): 30 s on 4 vCPUs (AMD EPYC)."]}}